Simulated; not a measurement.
{"formula": "MnCo2CuN", "space_group": "P4/mmm", "property": "optical response and colour of a metal", "method": {"name": "r²SCAN", "program": "dft", "known_error": "In our tests on 21 metals, its reflectance near 633 nm missed the measured one by 4 percentage points in the median, but by 19 to 28 in copper, TiN and AuAl₂, and in an earlier test by 38 in VN."}, "notes": ["The spectrum is that of independent particles, without local fields or spin–orbit coupling. The free electrons' damping isn't calculated, but taken as 0.1 eV. The transitions between bands are smeared by 0.1 eV, and their lifetimes, which would smooth peaks and dips, are left out.", "A reflectance is a flat surface's at normal incidence, and the colour is that of its mirror reflection in daylight. They and ε are means over polarisations. The film is free-standing and has that mean ε, and the sunlight is AM1.5G. The sphere is far smaller than the wavelength, and a value for a range is a mean over photon energy. The dip is the lowest clear local minimum from 390 to 750 nm, and its place is only rough.", "r²SCAN puts the filled d bands of Cu too high, so any transitions from them begin too low, in a true metal by some tenths of an eV. These are the figures of the magnetic order that is given, and can change much with that order. The plasma energy and colour can be far off if the moments are false.", "The lowest plasmon is taken as the first energy at which ε₁ rises through zero with an ε₂ under 2, or under 5 if that zero is sharp. The strongest peak of energy loss can lie far higher. Over 8 eV ε₁ often grazes zero, so the plasmon can be many eV wide, and another zero could have counted. Its energy hasn't been tested against measurement.", "The remaining notes are on the crystal's structure and ground state.", "r²SCAN can give a metal moments that are too large, or that the real one lacks, and can choose the wrong order.", "r²SCAN puts the magnetic metals Cr, Fe and Co too low in energy beside many of their compounds, so this crystal's energy above the hull may be too high."], "values": {"unscreened_plasma_energy_of_free_electrons_eV": 4.14, "least_unscreened_plasma_energy_over_polarisations_eV": 3.08, "polarisation_of_plasmon_and_onset": "along c", "lowest_plasmon_eV": 12.8, "interband_onset_eV": null, "reflectance_percent": {"450 nm": 49, "550 nm": 47, "633 nm": 50, "650 nm": 51}, "permittivity_at_633_nm": {"ε1": 2.3, "ε2": 18}, "dip_in_reflectance": {"wavelength_nm": 500, "reflectance_percent": 44}, "interband_ε2": {"0.5 eV": 28, "0.75 eV": 19, "1 eV": 18, "1.25 eV": 18, "1.5 eV": 18, "2 eV": 17, "3 eV": 12, "5 eV": 7.9}, "colour_CIELAB": {"L*": 74, "a*": 3, "b*": 0, "C*": 3}, "sunlight_absorbed_by_an_opaque_piece_percent": 48, "daylight_through_a_10_nm_film_percent": 28, "width_of_hyperbolic_range_eV": 0.0, "absorption_of_a_small_sphere_in_water_um2_per_um3": {"400 to 700 nm": 16, "700 to 1350 nm": 5.9}, "mean_interband_ε2_from_800_to_2500_nm": 20}, "structure": {"cell": {"a": 3.728, "c": 3.893}, "sites": [["Mn", "1a", 0, 0, 0], ["Co", "2e", 0, 0.5, 0.5], ["Cu", "1c", 0.5, 0.5, 0], ["N", "1b", 0, 0, 0.5]], "relaxed_in": "r²SCAN", "starting_structure": "a calculated one from the Alexandria database"}, "ground_state": {"method": "r²SCAN", "program": "dft", "energy_above_hull_meV_per_atom": 136, "magnetic_order": "ferromagnetic"}, "notes_on_the_results": {"notes": ["The free electrons' plasma energy is 4.14 eV (3.1 across c and 5.7 along c). The plasmon is given for light polarised along c, where the crystal conducts best. That polarisation's ε₁ first rises through zero at 2.10 eV, but with an ε₂ of 12 that is too damped to count as a plasmon. The lowest zero that is sharp, or has little loss, is the plasmon at 12.80 eV.", "Up to 8 eV, the mean ε₂ of the transitions between bands has a local peak of 28 at 0.5 eV. For light polarised along c, the ε₂ of the transitions between bands is already over 1 at 0.3 eV, the lowest energy that is looked at, so no onset is given. A clear window, in which it stays under 1 just above the plasmon, is looked for only where the plasmon lies under 5 eV.", "At 633 nm, by axis, ε is 3.9 + 20i across c and −0.92 + 12i along c. Depending on the polarisation, it reflects 51% across c and 47% along c, a contrast of 4 points.", "The absorption of a small sphere of it in water has no strong, clear peak between 0.5 and 5 eV, but rises to 54 μm² per μm³ by 5 eV. The sphere's plasmon needs ε₁ near −3.5 and a small ε₂.", "From 0.67 eV to 2.09 eV, ε₁ is negative for one polarisation and positive for another, and that is the widest of several such stretches. But to count as hyperbolic it has to be larger in size than ε₂ in both, and no such range is 0.05 eV wide. Within that stretch it comes nearest at 1.02 eV, where ε is 13 + 21i across c and −21 + 17i along c."]}, "run_times": {"this_property": ["r²SCAN single point with independent-particle optics (5 atoms, 1,568 k-points, 392-point k-mesh for the optics, 75 bands, k·p interpolation between the k-points, spin-polarised): 66 s on 4 vCPUs (Intel Xeon)."]}}